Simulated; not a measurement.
{"formula": "La2AgZn3In4", "space_group": "P-4m2", "property": "orbital make-up of the electronic states", "method": {"name": "r²SCAN, with Löwdin's projections of the states", "program": "our DFT code", "known_error": "In our tests on 61 crystals, our DFT code and VASP agreed within 0.05 eV on a centre and 1 point on a share nine times in ten, but another choice of orbitals often changes a share by 10 to 60% of itself, and typically moves a centre by 0.1 eV, or by 0.3 for an early metal's d and 0.7 for a metal's p."}, "notes": ["Our DFT code projects the states on free atoms' orbitals, made orthogonal by Löwdin's method, and our own script averages over energy, so counts and shares are approximate.", "A shell's centre is the mean energy of the middle 80% of its filled states, over all its element's atoms, and its marks are the means around their 10% and 90% points. Its count includes its share of the bonds, so a formally empty shell has one too.", "In our tests against measurement (in arXiv:1505.05245 and arXiv:2007.11150), r²SCAN put the d states of Zn and Cd 1.6 to 3.2 eV too high.", "Energies are from the Fermi level, and states are counted down to −12 eV, or −17 for La 5d, Zn 3d, In 5s and In 5p. A shell may have gaps between its marks, so its centre is a mean and needn't be a level. Weight in a distant band can pull a mark far out, and the centre too.", "Densities of states are of both spins, and are converged to about 5%, except beside narrow peaks and in dips. Those at the Fermi level are averaged over about 0.1 eV, so beside a steep edge they take in its tail.", "The rest of the states lies in shells that aren't named, such as most elements' outer s, or in no orbital, as between the atoms. Most metals' empty p shells aren't projected on, so their neighbours' counts and shares take in part of that weight.", "The d shell of La is wide enough to take in part of the neighbours' states, so its weight in the filled states and at the Fermi level can be too high.", "The f shell of La is empty in the free atom, so its count is mixed in from other states, and its weight in the filled states and at the Fermi level depends much on the projection.", "These states are calculated without spin–orbit coupling, which would split In 5p."], "structure": {"cell": {"a": 4.54, "c": 11.284}, "sites": [["La", "2g", 0, 0.5, 0.2477], ["Ag", "1a", 0, 0, 0], ["Zn", "1b", 0.5, 0.5, 0], ["Zn", "2g", 0, 0.5, 0.6387], ["In", "1c", 0.5, 0.5, 0.5], ["In", "1d", 0, 0, 0.5], ["In", "2g", 0, 0.5, 0.8675]], "relaxed_in": "r²SCAN", "starting_structure": "a calculated one from the Alexandria database"}, "values": {"filled_shells": {"La 5d": {"electrons_per_atom": 2.3, "centre_eV": -1.89, "lower_mark_eV": -6.1, "upper_mark_eV": -0.3}, "La 4f": {"electrons_per_atom": 0.1, "centre_eV": -1.31, "lower_mark_eV": -4.4, "upper_mark_eV": -0.2}, "Ag 4d": {"electrons_per_atom": 9.7, "centre_eV": -5.06, "lower_mark_eV": -5.7, "upper_mark_eV": -4.2}, "Zn 3d": {"electrons_per_atom": 9.9, "centre_eV": -7.53, "lower_mark_eV": -7.8, "upper_mark_eV": -7.2}, "In 5s": {"electrons_per_atom": 1.3, "centre_eV": -5.78, "lower_mark_eV": -8.4, "upper_mark_eV": -2.1}, "In 5p": {"electrons_per_atom": 2.6, "centre_eV": -2.5, "lower_mark_eV": -6.5, "upper_mark_eV": -0.5}}, "states_at_the_fermi_level_per_eV_per_atom": 0.34, "mean_states_per_eV_per_atom_in_ranges_from_the_fermi_level": {"−1.5 to 0 eV": 0.53, "−0.3 to 0 eV": 0.4, "0 to 0.3 eV": 0.35, "0 to 1.5 eV": 0.4}, "shares_at_the_fermi_level_percent": {"La 5d": 40, "In 5p": 38, "La 4f": 5, "In 5s": 4, "Ag 4d": 2, "Zn 3d": 1, "the rest": 10}, "states_at_the_fermi_level_per_eV_per_atom_of_its_element": {"La 5d": 0.68, "La 4f": 0.088, "Ag 4d": 0.058, "Zn 3d": 0.01, "In 5s": 0.037, "In 5p": 0.32}}, "ground_state": {"method": "r²SCAN", "program": "our DFT code", "energy_above_hull_meV_per_atom": 29, "magnetic_order": "none"}, "notes_on_the_results": {"notes": ["Within 1.5 eV of the Fermi level the density of states, per eV and atom and averaged over about 0.1 eV, is highest (0.99) at the upper end of that range. Within 1.5 eV of the Fermi level it is lowest (0.15) at +0.95 eV."]}, "run_times": {"this_property": ["Our DFT code, r²SCAN single point with density of states (10 atoms, 256 k-points, 1,350-point k-mesh for the density of states): 33 s on 16 vCPUs (AMD EPYC)."]}}